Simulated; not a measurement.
{"formula": "Sm2O2(CN2)", "space_group": "P-3m1", "property": "point defect", "of": {"defect": "interstitial N"}, "method": {"name": "HSE06 supercell at one k-point, with the atoms held where r²SCAN left them after a search in PBEsol, and corrected for its size", "program": "VASP 6.6.1, with our DFT code for the band gap and the permittivities, and pydefect 0.10.1 for the correction"}, "notes": ["Charges from +3 to −3 were calculated, in a supercell of 63 atoms whose images lie 10.6 Å apart. There, at one mean-value k-point, away from Γ, VASP relaxed 34 defect structures with PBEsol, and then, with r²SCAN, the best at each charge that the defect held. A relaxation stops, often at its first step in the second functional, once it is predicted to gain under 4 meV more in the first or 8 meV in the second, and that gain is counted. One that runs out of steps may have up to 50 meV left. The size correction (after Kumagai and Oba) uses a static permittivity of 10.5 to 12.1 by axis.", "Each charge's spin was chosen at a k-point that splits degenerate levels, and in PBEsol unless another came close there, so a higher one may be the true one. Only its likeliest places were calculated, so a lower one may have been missed. Only the nearest neighbours are listed, so longer bonds may be left out.", "The remaining notes are on the crystal's structure and ground state.", "Sm is calculated as trivalent, with its 4f electrons held in the core, so their moment and levels are left out. Its PAW file is pslibrary's, regenerated with an added f projector that was set by agreement with VASP.", "Sm's empty 4f level may really lie below the conduction band, and narrow the gap.", "The gap in r²SCAN is usually too narrow, unless a real 4f level lies inside it."], "caution": "Some of these results are doubtful; see the notes after them.", "structure": {"cell": {"a": 3.828, "c": 8.269}, "sites": [["Sm", "2d", "1/3", "2/3", 0.3207], ["C", "1a", 0, 0, 0], ["O", "2d", "1/3", "2/3", 0.6031], ["N", "2c", 0, 0, 0.1485]], "relaxed_in": "r²SCAN", "starting_structure": "a calculated one from the Materials Project"}, "values": {"host_band_gap_eV": 5.05, "stable_charges": [3, 2, 1, 0, -1, -2, -3], "further_charges_may_be_stable": true, "transition_levels": [{"charges": "+3/+2", "above_valence_band_eV": 0.21, "below_conduction_band_eV": 4.84}, {"charges": "+2/+1", "above_valence_band_eV": 1.05, "below_conduction_band_eV": 4.0}, {"charges": "+1/0", "above_valence_band_eV": 1.12, "below_conduction_band_eV": 3.93}, {"charges": "0/-1", "above_valence_band_eV": 2.4, "below_conduction_band_eV": 2.65}, {"charges": "-1/-2", "above_valence_band_eV": 3.48, "below_conduction_band_eV": 1.57}, {"charges": "-2/-3", "above_valence_band_eV": 3.52, "below_conduction_band_eV": 1.53}]}, "ground_state": {"method": "r²SCAN", "program": "our DFT code", "energy_above_hull_meV_per_atom": 0, "magnetic_order_without_4f_moments": "none"}, "notes_on_the_results": {"notes": ["VASP then ran HSE06 on seven of the defect's structures and on the perfect cell, with the atoms held. Those are the states that were stable in r²SCAN or might become so, and the hybrid hasn't tested any other charge. The valence-band top is the perfect cell's highest level, moved by r²SCAN's step from its k-point to the true top, and the gap of 5.0 eV is HSE06's by our DFT code. The 4f electrons of Sm are held in the core, so any band edge, level or trapping that they would bring is left out.", "As the Fermi level rises through the gap, the defect's charge goes from +3 to +2, then +1, then 0, then −1, then −2, then −3. (+3/+2) lies 0.21 eV above the valence-band top and 4.84 eV below the conduction-band bottom. (+2/+1) lies 1.05 eV above the valence-band top and 4.00 eV below the conduction-band bottom. (+1/0) lies 1.12 eV above the valence-band top and 3.93 eV below the conduction-band bottom. (0/−1) lies 2.40 eV above the valence-band top and 2.65 eV below the conduction-band bottom. (−1/−2) lies 3.48 eV above the valence-band top and 1.57 eV below the conduction-band bottom. (−2/−3) lies 3.52 eV above the valence-band top and 1.53 eV below the conduction-band bottom.", "Counting from the valence-band top, the study from r²SCAN's energies, in the same gap, has (+3/+2) at 0.31 eV; (+2/+1) at 1.07 eV; (+1/0) at 1.20 eV; (0/−1) at 2.23 eV; (−1/−2) at 3.20 eV; (−2/−3) at 3.56 eV.", "At a charge of −3, it has 1 C at 1.35 Å. At a charge of −2, with one unpaired electron and 59% of the atoms' spin on one N, it has 1 C at 1.34 Å. At a charge of −1, it has 1 C at 1.35 Å, and one N atom has moved 1.0 Å away from it. At a charge of 0, with one unpaired electron and 88% of the atoms' spin on two N, it has 1 C at 1.37 Å and 1 N at 1.48 Å, and one N atom has moved 0.9 Å away from it. At a charge of +1, it has 2 O at 1.48 Å.", "At a charge of +3, HSE06 leaves a force of 1.6 eV/Å, net of any in the perfect cell, on an atom, so that state might gain up to some tenths of an eV by relaxing.", "That near the valence-band top, and at so high a charge, (+3/+2) may not lie in the gap at all, given the error of the correction for the cell's size. The search stops at a charge of +3, though the defect has more electrons to lose. So a level may be missing where the Fermi level is low.", "The charges +1 and −2 are stable by 0.04 eV at most, which is within this method's error, so they may not all be stable. In the study in r²SCAN, the last hole at a charge of +3 is bound hardly more deeply, if at all, than one that traps itself in the perfect crystal, which gains 0.39 eV with its self-interaction avoided. So it may belong or pass to the host, and that charge may not be stable. HSE06 often makes so wide a gap too narrow, by a few tenths of an eV or, in the widest, by over 2 eV, so levels may lie further from one edge or both than is given, and one just inside the true gap may be missed."], "on_the_method": {"known_error": "This sort of defect wasn't checked systematically, but donors' levels deeper than 0.1 eV were 0.3 eV from measured ones on average, and anion vacancies' 0.5 eV."}}, "run_times": {"this_property": ["Our DFT code, r²SCAN single point (7 atoms, 108 k-points): 4 s on 4 vCPUs (Intel Xeon).", "Our DFT code, HSE06 single point with band energies (7 atoms, 75 k-points, bands at 2 k-points): 15 s on 16 vCPUs (Intel Xeon).", "Our DFT code, r²SCAN single point with band energies (7 atoms, 243 k-points, bands at 4 k-points): 6 s on 4 vCPUs (Intel Xeon).", "Our DFT code, r²SCAN DFPT Γ-point phonons, permittivity and Born charges with their ground state (7 atoms, 108 k-points, 144-point k-mesh for the field's response in a reduced basis, 400-point k-mesh for the sum of the electric susceptibility): 2.1 min on 4 vCPUs (AMD EPYC).", "pydefect, finite-size charge corrections, 51 runs: 2 to 3 s each on 4 vCPUs, summing to 1.9 min.", "Its runs, timed or not, include those on the perfect crystal, and the semilocal search for the defect's structures."]}}